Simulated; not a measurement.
{"formula": "NbFe2B", "space_group": "Cmcm", "property": "altermagnetism and spin splitting", "method": {"name": "r²SCAN", "program": "dft", "known_error": "Its classing of a given order agreed with a second analysis for all 137 antiferromagnets in our tests, so it is as sure as the calculated order and structure."}, "notes": ["The remaining notes are on the crystal's structure and ground state.", "r²SCAN puts the magnetic metals Cr, Fe and Co too low in energy beside many of their compounds, so one that has been made can seem unstable, most of all where that element is among its competing phases.", "r²SCAN can give a metal moments that are too large, or that the real one lacks, and can choose the wrong order."], "caution": "The crystal's structure or ground state is in some doubt; see the notes after the results.", "values": {"is_altermagnet": false, "largest_spin_moment_within_a_sphere_μB": 2.01, "best_other_order_less_best_altermagnet_meV_per_magnetic_atom": -44}, "structure": {"cell": {"a": 3.097, "b": 8.785, "c": 6.589}, "sites": [["Nb", "4c", 0, 0.0541, 0.25], ["Fe", "8f", 0, 0.3478, 0.0543], ["B", "4c", 0, 0.7693, 0.25]], "relaxed_in": "r²SCAN", "starting_structure": "a calculated one from the Alexandria database"}, "ground_state": {"method": "r²SCAN", "program": "dft", "energy_above_hull_meV_per_atom": 111, "magnetic_order": "antiferromagnetic"}, "notes_on_the_results": {"notes": ["In the calculated order, spins are parallel out to 2.58 Å, and opposed in all of the Fe–Fe pairs at 2.77 Å and in none at 3.10 Å. The real crystal's pattern can be another.", "It isn't an altermagnet, since a translation takes one spin's atoms to the other's, which makes the two spins' bands the same at every k-point. Of the orders that were searched, the best altermagnet lies 44 meV per Fe higher. That compares the best order of each sort on the structure and k-points of the search's rougher runs, and so leaves out what each gains by relaxing.", "The remaining notes are on the crystal's structure and ground state.", "Against the structure on which the magnetic orders were first compared, the lowest one's relaxation strains the crystal by up to 1.1% and shifts atoms by up to 0.07 Å."]}}